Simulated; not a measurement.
{"formula": "SrFeIrP2", "space_group": "I-4m2", "property": "relaxed structure and formation energy", "method": {"name": "r²SCAN", "program": "dft", "known_error": "On magnetic metals in our tests, it missed measured formation enthalpies by 0.08 eV per atom and volumes by 2% on average. Its competing phases and elements may have used any of our builds. Put on one zero, their energies agreed within 0.13 meV per atom in nine of ten, but about one magnetic run in fifty ended in another state."}, "notes": ["A learned potential took the relaxation's first steps, and DFT finished it. No distortion of lower symmetry was looked for, except any that an order of spins or orbitals brings, so the crystal may be unstable against one.", "The values with spin–orbit coupling rest on a further run, with no atom moved and the spins started along c. All the others leave it out.", "The hull is built from a list of measured and predicted phases of these elements, in the same method. Most of those were relaxed by a learned potential and then loosely by DFT, which in a few left the potential's cell as it was.", "In our tests the cohesive energies of 22 transition metals missed by 0.4 eV per atom on average, and a compound carries its elements' errors in proportion.", "The states at the Fermi level are averaged over about 0.1 eV.", "Our list of phases has no other structure of this formula, so none was compared.", "r²SCAN puts the magnetic metals Cr, Fe and Co too low in energy beside many of their compounds, so one that has been made can seem unstable, most of all where that element is among its competing phases. In our tests, the formation energies of CoSb, Co₂P, Zr₂Co, HfCo₂, FeGe, FeSi and Cr₃Si lay about 0.1 to 0.2 eV per atom above measured ones, but those of Pt's alloys with Cr or Fe (CrPt₃, FePt, FePt₃ and Fe₃Pt) lay about as far below.", "r²SCAN can give a metal moments that are too large, or that the real one lacks, and can choose the wrong order."], "caution": "Some of these results are doubtful; see the notes after them.", "structure": {"cell": {"a": 3.95, "c": 11.642}, "sites": [["Sr", "2a", 0, 0, 0], ["Fe", "2c", 0, 0.5, 0.25], ["Ir", "2d", 0, 0.5, 0.75], ["P", "4e", 0, 0, 0.3527]], "relaxed_in": "r²SCAN", "before_relaxation": {"source": "a calculated one from the Alexandria database", "space_group": "I-4m2", "cell": {"a": 3.906, "c": 11.757}, "sites": [["Sr", "2a", 0, 0, 0], ["Fe", "2c", 0, 0.5, 0.25], ["Ir", "2d", 0, 0.5, 0.75], ["P", "4e", 0, 0, 0.3531]]}}, "values": {"formation_energy_eV_per_atom": -0.839, "energy_above_hull_meV_per_atom": 74, "cohesive_energy_eV_per_atom": 4.91, "band_gap_eV": 0.0, "states_at_fermi_level_per_eV_per_atom": 0.75, "unenhanced_sommerfeld_coefficient_mJ_per_K2_per_mol_of_atoms": 1.76, "density_g_per_cm3": 7.27, "volume_Å3_per_atom": 18.17, "magnetic_order": "antiferromagnetic", "kind_of_order_is_decided_in_this_method": true, "net_moment_μB_per_formula_unit": 0.0, "formation_energy_with_spin_orbit_eV_per_atom": -0.833, "band_gap_with_spin_orbit_eV": 0.0, "states_at_fermi_level_with_spin_orbit_per_eV_per_atom": 0.74, "dimensions_of_bonding": 3, "is_polar": false, "nearest_neighbours_Å": {"Fe–P": 2.31, "Ir–P": 2.31, "Sr–P": 3.28}, "neighbours": {"Sr": "8 P at 3.28 Å [SrP₈ cube]", "Fe": "4 P at 2.31 Å and 4 Ir at 2.79 Å [FeP₄ tetrahedron, angles 106 to 118°]", "Ir": "4 P at 2.31 Å and 4 Fe at 2.79 Å [IrP₄ tetrahedron, angles 106 to 118°]", "P": "2 Fe at 2.31 Å, 2 Ir at 2.31 Å and 4 Sr at 3.28 Å"}, "shortest_distances_of_other_pairs_Å": {"Sr–Fe": 3.52, "Sr–Ir": 3.52, "Sr–Sr": 3.95, "Fe–Fe": 3.95, "Ir–Ir": 3.95}, "lowest_mixture_of_other_formulas": [{"formula": "SrFe2P2", "space_group": "I4/mmm", "share_of_atoms": 0.5, "formation_energy_eV_per_atom": -0.789, "structure_is_from": "the Materials Project"}, {"formula": "SrIr2P2", "space_group": "P3_221", "share_of_atoms": 0.5, "formation_energy_eV_per_atom": -1.037, "structure_is_from": "the Materials Project"}], "energy_above_that_mixture_meV_per_atom": 74}, "notes_on_the_results": {"notes": ["Through its 8 P, Sr shares faces with 4 Sr, edges with 4 Sr, 4 Fe and 4 Ir, and corners with 8 Fe and 8 Ir. Through its 4 P, Fe shares edges with 4 Sr and 4 Ir, and corners with 8 Sr and 4 Fe (Fe–P–Fe 118°). Through its 4 P, Ir shares edges with 4 Sr and 4 Fe, and corners with 8 Sr and 4 Ir (Ir–P–Ir 118°).", "The formation energy is relative to fcc Sr (ferromagnetic in r²SCAN, unlike the real metal; the moments lower that metal by about 8 meV per Sr atom), ferromagnetic bcc Fe, fcc Ir and black P (measured enthalpies usually start from red P or else from white P, which lies higher).", "In its magnetic order, a distortion strains the crystal by up to 0.5%, which is averaged out in the structure that is given."]}, "run_times": {"relaxation_and_ground_state": ["The learned potential PET-OMat, first guess at the structure, which DFT may not use (5 atoms): 9 s on 4 vCPUs (AMD EPYC).", "r²SCAN single point, 13 runs: from 8 s (5 atoms, 512 k-points, light settings) to 34 s (10 atoms, 256 k-points, spin-polarised, light settings) on 4 vCPUs (AMD EPYC), summing to 3.1 min.", "r²SCAN single point, 4 runs (10 atoms, spin-polarised): from 13 s (256 k-points, light settings) to 20 s (504 k-points) on 16 vCPUs (AMD EPYC), summing to 66 s.", "r²SCAN relaxation, 4 runs (5 atoms, 400 k-points): from 14 s (6 steps) to 30 s (spin-polarised, 7 steps) on 4 vCPUs (AMD EPYC), summing to 84 s.", "r²SCAN relaxation (10 atoms, 200 k-points, spin-polarised, 6 steps): 18 s on 16 vCPUs (AMD EPYC).", "r²SCAN single point with band energies (10 atoms, 504 k-points, bands at 211 k-points, spin-polarised): 28 s on 16 vCPUs (AMD EPYC).", "r²SCAN single point with density of states (10 atoms, 150 k-points, 1,200-point k-mesh for the density of states, spin-polarised): 18 s on 16 vCPUs (AMD EPYC).", "r²SCAN+SOC single point with density of states (10 atoms, 150 k-points, 1,200-point k-mesh for the density of states): 56 s on 16 vCPUs (AMD EPYC).", "Together these used 68 vCPU-minutes."]}}